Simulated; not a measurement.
{"material": "amorphous SiO₂/largely crystalline HfO₂ with an oxide layer of Tb, at 10.9×10¹⁴ cations/cm²", "family": "thinner and thicker dipole layers between amorphous silica and largely crystalline hafnia", "design": {"dopant": "Tb", "codopant": null, "share": 50, "cations": 12}, "added_cations_1e14_per_cm2": {"Tb": 10.88}, "method": "Learned potentials made this structure. NEP89 quenched the two films, and PET-MAD relaxed them, and then, with every mass set to 25 u, melted the middle of the stack at 5000 K, held it at 3200 K for 4.5 ps, cooled it to 1400 K in 9 ps and then to 100 K, and relaxed it. r²SCAN in our DFT code at 500 eV (PAW, Γ point, dipole correction) then relaxed it for up to 12 steps, towards 0.12 eV/Å. Atoms tagged 0 stayed where the potentials put them, and those tagged 2 moved as one body. The undoped stacks' and crystalline oxides' values were calculated beforehand in our DFT code, with the same PAW files. A threshold shift is the vacuum step of a blank, which is the same stack with a layer of HfO₂, less this stack's. The learned potential is poor for open 4f shells, so it melted Y in place of Tb, and only the DFT relaxation tells the two apart. There Tb is trivalent, with its 4f electrons held in the core, so their levels are left out of the gap. The blank's layer has as many cations as this one. What HSE06 adds to the blank is taken from a blank with eight. No cell was tested for whether bonds still join the silica to the hafnia.", "check_against_measurements": "At this dose the method failed its check. With La, Al and Y, mean shifts from the blank were 0.37 V off, where predicting no shift gives 0.29, though the three came out in the measured order. From the stack with no layer, which wasn't the check's zero, they were 0.20 V off. The measured values were interpolated or scaled from other doses, and the other elements and quantities are unchecked at this one. No measured shift was compared for Tb.", "limits": "There is no silicon channel, gate metal or fixed charge, and the layer was put at the interface by hand. The potentials have no explicit long-range electrostatics. PET-MAD's energies favour large dipoles more than r²SCAN's do, so it probably exaggerates differences between layers. The slab's free faces can set its gap. The melt's height is fixed by an assumed volume for each oxide, which the added thickness mostly repeats.", "note": "This is one small glass. Its step scatters from glass to glass by 0.6 to 1.2 V, depending on the layer, so only the mean of many is a prediction. A state's shares are as our DFT code divides it among the atoms, and another division would give other shares.", "caution": "Some of these results are doubtful; see the notes after them.", "zero_of_the_shifts": "The blank only adds HfO₂ to HfO₂, which should shift nothing, yet its vacuum step lies 0.41 ± 0.05 V from that of the stack with no layer, for an unknown cause. So the zero of these shifts is unsure by about that much, and those from the blank were mostly more negative than the measured ones.", "threshold_shift_of_all_cells_V": {"mean": -0.633, "standard_error": 0.089, "cells": 128, "mean_from_the_stack_with_no_layer": -0.223}, "r2SCAN": {"vacuum_step_hafnia_less_silica_eV": -1.828, "slab_gap_eV": 3.944, "highest_filled_state_shares": {"Si": 0.01, "O": 0.94, "Hf": 0.01, "Tb": 0.04}, "lowest_empty_state_shares": {"Si": 0.0, "O": 0.39, "Hf": 0.61, "Tb": 0.0}, "threshold_shift_V": 1.123, "largest_force_left_eV_per_angstrom": 0.095, "dopants": {"Tb": {"effective_coordination_number": 5.13, "oxygen_bond_angstrom": 2.273, "share_of_its_oxygens_on_Si": 0.61, "share_of_its_oxygens_on_Hf": 0.28}}, "Si_O_Si_bridges": 39, "oxygens_on_one_Si": 18, "O_O_bonds": 0}, "structure_from_the_learned_potentials": {"cell_angstrom": [10.5, 10.5, 30.0], "elements": "Si Si O O Si O Si O O O O O Si O O O Si O O O O Si O O Si O O O O O Si O O O O O O Si O O Si O O O Si O O O O O O Si O Si O O O Si O Si Si O Si Si Si Si Si O Si O Si O O O O Hf O Hf O O Hf O O Hf Hf Hf O Hf Hf O Hf O O O O O O O O Hf Hf O O O Hf Hf O Hf O O O O O Hf O O Hf Hf O O O Hf O O O O O Hf O O O Hf Hf O O O O Hf Hf Hf O O O O O O O Tb Tb O Tb Tb Tb Tb O O O Tb Tb Tb O O O O O Tb O O O Tb Tb O O O", "tags": "111011001010100101001111001110011000111011100111001000000111101000000110222122221111121121111222212122212212221121122211112111211122212211212121111111111111111111111111111111", "positions_angstrom": [[3.118, 7.253, 11.426], [0.7, 5.252, 11.086], [9.478, 7.709, 9.844], [8.092, 8.083, 7.653], [0.291, 3.046, 8.912], [7.622, 9.793, 11.649], [3.524, 4.917, 7.678], [3.116, 3.634, 6.734], [2.948, 0.262, 10.811], [4.098, 6.416, 5.186], [3.878, 1.683, 13.525], [0.769, 2.7, 5.757], [2.742, 8.121, 14.432], [2.774, 8.664, 6.156], [2.64, 6.227, 7.319], [8.487, 3.874, 10.832], [5.498, 5.743, 5.819], [0.507, 4.548, 9.587], [1.29, 6.825, 5.231], [4.812, 10.078, 5.75], [6.485, 7.391, 14.353], [4.795, 3.597, 9.884], [2.098, 6.043, 11.034], [4.307, 3.241, 11.385], [6.309, 0.128, 5.945], [5.06, 5.32, 7.325], [9.21, 7.539, 14.108], [4.439, 6.542, 11.929], [3.578, 4.436, 9.214], [6.863, 2.955, 7.388], [2.055, 2.389, 6.714], [5.138, 2.259, 9.04], [5.38, 10.043, 10.196], [10.346, 6.828, 7.572], [1.585, 2.335, 8.272], [8.13, 5.674, 8.666], [0.942, 1.386, 13.882], [9.675, 2.895, 11.339], [6.118, 1.362, 12.107], [6.619, 6.899, 5.763], [10.132, 0.631, 13.291], [10.311, 2.084, 10.117], [2.57, 8.136, 12.76], [3.594, 10.123, 8.185], [2.75, 7.057, 5.926], [0.334, 3.858, 12.029], [6.126, 4.513, 10.018], [7.376, 1.269, 9.768], [6.418, 1.572, 5.185], [9.166, 7.465, 5.331], [9.218, 1.823, 12.474], [3.431, 10.082, 6.579], [10.021, 4.987, 5.82], [7.791, 7.989, 6.045], [2.642, 0.963, 6.215], [6.151, 4.342, 5.211], [6.517, 0.387, 7.53], [7.924, 7.317, 15.097], [3.36, 8.277, 10.189], [3.792, 9.842, 9.81], [4.953, 2.442, 12.642], [9.66, 3.036, 7.741], [7.614, 5.137, 10.171], [9.029, 7.041, 8.492], [10.364, 6.546, 5.961], [6.956, 3.012, 5.755], [6.589, 1.735, 8.415], [8.534, 3.008, 5.358], [9.867, 3.431, 6.166], [10.249, 6.21, 11.96], [6.639, 0.289, 10.907], [7.341, 9.453, 5.492], [5.928, 7.361, 24.808], [8.321, 9.11, 22.801], [3.121, 0.36, 24.756], [5.521, 3.908, 19.419], [5.599, 2.111, 22.997], [9.738, 0.357, 23.287], [5.928, 0.361, 24.809], [3.071, 9.112, 22.799], [0.21, 7.336, 19.143], [6.996, 3.801, 20.814], [4.233, 3.899, 21.143], [2.844, 2.151, 20.646], [0.27, 3.796, 19.399], [7.072, 9.11, 24.386], [1.554, 7.326, 20.797], [8.05, 2.026, 20.647], [4.486, 7.361, 23.282], [0.597, 7.394, 17.19], [2.64, 9.08, 20.769], [0.151, 9.944, 12.363], [1.447, 5.554, 19.006], [5.599, 5.61, 22.996], [3.07, 2.112, 22.799], [0.679, 0.357, 24.812], [3.07, 5.614, 22.8], [4.633, 0.149, 17.429], [8.369, 3.862, 24.761], [8.198, 5.49, 20.698], [1.824, 5.608, 24.387], [5.928, 3.862, 24.81], [0.349, 9.109, 22.999], [4.106, 5.518, 19.052], [7.073, 5.61, 24.387], [1.824, 2.108, 24.387], [9.33, 5.522, 19.033], [7.073, 2.11, 24.387], [0.678, 3.859, 24.815], [3.119, 3.86, 24.755], [4.221, 0.451, 21.136], [4.19, 7.302, 21.084], [8.32, 2.112, 22.802], [5.178, 7.374, 19.151], [9.398, 2.11, 19.134], [3.12, 7.361, 24.758], [9.736, 7.358, 23.287], [4.487, 3.862, 23.283], [1.674, 0.377, 20.82], [0.038, 3.864, 17.374], [4.738, 7.851, 17.266], [2.816, 5.588, 20.653], [0.348, 5.608, 23.0], [1.47, 9.118, 19.0], [1.713, 3.87, 20.919], [9.159, 7.361, 21.027], [0.348, 2.109, 23.002], [5.434, 0.306, 19.522], [9.501, 3.863, 21.116], [9.452, 9.144, 19.015], [0.68, 7.358, 24.812], [1.825, 9.107, 24.386], [9.736, 3.858, 23.288], [6.643, 1.918, 19.136], [8.369, 7.361, 24.761], [8.37, 0.359, 24.759], [6.954, 0.318, 20.994], [8.217, 9.227, 20.631], [4.488, 0.362, 23.284], [0.282, 0.441, 19.218], [5.599, 9.111, 22.996], [9.495, 0.337, 21.058], [8.32, 5.613, 22.802], [6.561, 8.907, 19.446], [3.926, 9.233, 14.723], [8.219, 5.814, 15.628], [6.238, 0.988, 15.498], [2.94, 9.206, 17.278], [0.901, 2.474, 15.886], [6.618, 5.986, 19.569], [9.808, 5.169, 13.95], [2.503, 0.104, 12.868], [9.152, 8.245, 11.823], [10.09, 9.187, 16.053], [6.129, 3.876, 17.456], [1.499, 9.025, 15.001], [0.935, 4.613, 14.986], [8.345, 4.209, 17.024], [4.76, 2.251, 16.678], [7.524, 1.856, 14.11], [0.537, 0.384, 17.135], [7.51, 6.188, 11.422], [1.468, 2.144, 19.086], [2.847, 3.245, 16.449], [3.97, 9.136, 19.318], [5.981, 5.761, 12.929], [8.841, 3.271, 15.094], [4.204, 2.259, 19.108], [9.132, 0.222, 14.496], [1.98, 5.397, 16.666], [5.827, 9.346, 15.838], [2.924, 6.758, 15.217], [7.919, 8.495, 16.214], [5.907, 3.512, 13.48]]}, "structure_after_r2SCAN": {"cell_angstrom": [10.5, 10.5, 30.0], "elements": "Si Si O O Si O Si O O O O O Si O O O Si O O O O Si O O Si O O O O O Si O O O O O O Si O O Si O O O Si O O O O O O Si O Si O O O Si O Si Si O Si Si Si Si Si O Si O Si O O O O Hf O Hf O O Hf O O Hf Hf Hf O Hf Hf O Hf O O O O O O O O Hf Hf O O O Hf Hf O Hf O O O O O Hf O O Hf Hf O O O Hf O O O O O Hf O O O Hf Hf O O O O Hf Hf Hf O O O O O O O Tb Tb O Tb Tb Tb Tb O O O Tb Tb Tb O O O O O Tb O O O Tb Tb O O O", "tags": "111011001010100101001111001110011000111011100111001000000111101000000110222122221111121121111222212122212212221121122211112111211122212211212121111111111111111111111111111111", "positions_angstrom": [[3.095, 7.21, 11.255], [0.707, 5.238, 10.989], [9.449, 7.749, 9.823], [8.092, 8.083, 7.653], [0.293, 3.037, 8.876], [7.62, 9.904, 11.715], [3.524, 4.917, 7.678], [3.116, 3.634, 6.734], [3.09, 0.261, 10.793], [4.098, 6.416, 5.186], [3.836, 1.684, 13.607], [0.769, 2.7, 5.757], [2.62, 7.979, 14.17], [2.774, 8.664, 6.156], [2.64, 6.227, 7.319], [8.474, 3.849, 10.816], [5.498, 5.743, 5.819], [0.47, 4.545, 9.505], [1.29, 6.825, 5.231], [4.812, 10.078, 5.75], [6.32, 7.557, 14.026], [4.774, 3.586, 9.886], [2.112, 5.983, 10.869], [4.236, 3.263, 11.389], [6.309, 0.128, 5.945], [5.06, 5.32, 7.325], [9.081, 7.477, 14.029], [4.433, 6.553, 11.776], [3.573, 4.423, 9.205], [6.863, 2.955, 7.388], [2.055, 2.389, 6.714], [5.14, 2.241, 9.062], [5.452, 9.931, 10.11], [10.346, 6.828, 7.572], [1.585, 2.335, 8.272], [8.13, 5.674, 8.666], [0.938, 1.328, 13.73], [9.689, 2.876, 11.253], [5.962, 1.335, 11.997], [6.619, 6.899, 5.763], [10.15, 0.574, 13.117], [10.313, 2.047, 10.049], [2.416, 8.07, 12.515], [3.594, 10.123, 8.185], [2.75, 7.057, 5.926], [0.348, 3.843, 11.922], [6.112, 4.492, 10.042], [7.384, 1.269, 9.761], [6.418, 1.572, 5.185], [9.166, 7.465, 5.331], [9.251, 1.773, 12.343], [3.431, 10.082, 6.579], [10.021, 4.987, 5.82], [7.791, 7.989, 6.045], [2.642, 0.963, 6.215], [6.151, 4.342, 5.211], [6.517, 0.387, 7.53], [7.68, 7.247, 14.843], [3.354, 8.251, 10.043], [3.847, 9.802, 9.763], [4.857, 2.414, 12.615], [9.66, 3.036, 7.741], [7.603, 5.125, 10.167], [9.029, 7.041, 8.492], [10.364, 6.546, 5.961], [6.956, 3.012, 5.755], [6.589, 1.735, 8.415], [8.534, 3.008, 5.358], [9.867, 3.431, 6.166], [10.258, 6.216, 11.828], [6.614, 0.275, 10.853], [7.341, 9.453, 5.492], [5.522, 7.399, 24.357], [7.914, 9.148, 22.35], [2.714, 0.398, 24.305], [5.106, 3.924, 18.896], [5.192, 2.149, 22.546], [9.331, 0.395, 22.835], [5.521, 0.399, 24.358], [2.664, 9.15, 22.348], [-0.148, 7.314, 18.805], [6.591, 3.826, 20.288], [3.852, 3.959, 20.691], [2.475, 2.184, 20.224], [-0.101, 3.83, 19.029], [6.665, 9.148, 23.935], [1.184, 7.343, 20.441], [7.666, 2.062, 20.164], [4.08, 7.399, 22.831], [0.277, 7.296, 16.873], [2.279, 9.104, 20.335], [0.189, 9.906, 12.18], [1.062, 5.575, 18.685], [5.192, 5.648, 22.545], [2.664, 2.15, 22.348], [0.272, 0.395, 24.361], [2.664, 5.652, 22.348], [4.282, 0.26, 16.966], [7.962, 3.899, 24.309], [7.77, 5.519, 20.246], [1.417, 5.646, 23.936], [5.521, 3.9, 24.359], [-0.058, 9.147, 22.548], [3.692, 5.548, 18.563], [6.666, 5.648, 23.936], [1.417, 2.146, 23.936], [8.929, 5.524, 18.622], [6.666, 2.147, 23.936], [0.272, 3.896, 24.364], [2.712, 3.898, 24.304], [3.839, 0.486, 20.708], [3.809, 7.349, 20.631], [7.913, 2.15, 22.351], [4.787, 7.428, 18.721], [9.034, 2.143, 18.659], [2.713, 7.399, 24.307], [9.329, 7.396, 22.836], [4.08, 3.899, 22.831], [1.298, 0.411, 20.403], [-0.257, 3.966, 17.031], [4.304, 7.878, 16.871], [2.451, 5.602, 20.234], [-0.059, 5.646, 22.549], [1.075, 9.1, 18.648], [1.33, 3.888, 20.542], [8.769, 7.407, 20.554], [-0.059, 2.147, 22.551], [5.042, 0.395, 19.051], [9.08, 3.883, 20.688], [9.087, 9.219, 18.522], [0.273, 7.396, 24.36], [1.418, 9.145, 23.935], [9.329, 3.896, 22.836], [6.314, 1.947, 18.626], [7.962, 7.399, 24.31], [7.963, 0.397, 24.308], [6.568, 0.356, 20.511], [7.831, 9.271, 20.126], [4.081, 0.4, 22.833], [-0.055, 0.459, 18.832], [5.192, 9.149, 22.545], [9.106, 0.371, 20.603], [7.913, 5.65, 22.351], [6.193, 8.956, 18.924], [3.739, 9.194, 14.386], [7.703, 5.631, 15.074], [6.237, 0.824, 15.29], [2.533, 9.421, 16.872], [0.643, 2.498, 15.669], [6.212, 6.048, 19.135], [9.586, 5.111, 13.674], [2.496, 0.01, 12.791], [9.13, 8.267, 11.796], [9.829, 9.057, 15.844], [5.757, 3.898, 16.971], [1.366, 8.814, 14.833], [0.736, 4.643, 14.714], [8.022, 4.114, 16.661], [4.541, 2.271, 15.957], [7.48, 1.644, 13.851], [0.44, 0.328, 16.788], [7.506, 6.133, 11.453], [1.103, 2.187, 18.67], [2.602, 3.267, 16.175], [3.608, 9.229, 18.886], [5.874, 5.691, 12.905], [8.744, 3.133, 14.849], [3.858, 2.256, 18.734], [9.122, 0.098, 14.268], [1.84, 5.411, 16.375], [5.605, 9.257, 15.612], [2.906, 6.561, 14.786], [7.677, 8.277, 16.082], [5.81, 3.403, 13.525]]}, "notes_on_the_results": {"known_limit": "Where our DFT code holds a lanthanide's 4f shell in the core, it uses pslibrary's PAW files with an added f projector. That projector was set by agreement with VASP, so a repeat in VASP isn't wholly independent. "}, "run_times": ["melt and quench of 2 cells with the learned potential PET-MAD, 64 runs (174 atoms): 2,714 to 5,619 s each on 4 vCPUs (AMD EPYC, Intel Xeon).", "r²SCAN relaxation in our DFT code, 128 runs (174 atoms): 144 to 793 s each on 16 vCPUs (AMD EPYC, Intel Xeon).", "HSE06 single point in our DFT code, 4 runs (174 atoms): 538 to 1,112 s each on 16 vCPUs (AMD EPYC, Intel Xeon)."]}